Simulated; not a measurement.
{"formula": "Ti6VIn", "space_group": "R-3m", "property": "electric field gradients and quadrupole couplings", "method": {"name": "r²SCAN", "program": "dft", "known_error": "In our tests on 74 crystals, none a known magnet or with a U, 83 quadrupole couplings lay typically 10% from the measured ones, but small ones can be far off, and in four salts with nearly degenerate d orbitals Fe's Mössbauer splittings were mostly 1.6 to 3 times too large."}, "notes": ["The gradients are for atoms at rest. Vzz is the tensor's principal value of largest size. A coupling is the size of eQVzz/h, for the isotope's tabulated quadrupole moment Q (Stone, IAEA, INDC(NDS)-0833, 2021). A site's number counts its element's sites in the structure's order.", "Spin–orbit coupling is left out, which can move the gradients at and beside In. In our tests it moved some heavy elements' by next to nothing, and Bi's in Bi₂Se₃ by over half.", "The gradients are those of the magnetic state, whose order, uneven filling of the orbitals or slight distortion can give a site a gradient or an asymmetry that the structure's symmetry forbids. Where it makes a site's atoms differ, the largest is given. An NQR line leaves out the hyperfine field of that order, which would split it.", "The remaining notes are on the crystal's structure and ground state.", "r²SCAN can give a metal moments that are too large, or that the real one lacks, and can choose the wrong order."], "caution": "Some of these results are doubtful; see the notes after them.", "structure": {"cell": {"a": 4.657, "c": 22.725}, "sites": [["Ti", "6c", 0, 0, 0.1193], ["Ti", "6c", 0, 0, 0.2485], ["Ti", "6c", 0, 0, 0.3692], ["V", "3a", 0, 0, 0], ["In", "3b", 0, 0, 0.5]], "relaxed_in": "r²SCAN", "starting_structure": "a calculated one from the Alexandria database"}, "values": {"sites": {"Ti1": {"Vzz_1e21_V_per_m2": -0.74, "asymmetry": 0.0, "isotope": "49Ti", "quadrupole_coupling_size_MHz": 4.45, "highest_NQR_line_MHz": 0.953}, "Ti2": {"Vzz_1e21_V_per_m2": -0.11, "asymmetry": 0.0, "isotope": "49Ti", "quadrupole_coupling_size_MHz": 0.68, "highest_NQR_line_MHz": 0.146}, "Ti3": {"Vzz_1e21_V_per_m2": 1.65, "asymmetry": 0.0, "isotope": "49Ti", "quadrupole_coupling_size_MHz": 9.87, "highest_NQR_line_MHz": 2.11}, "V": {"Vzz_1e21_V_per_m2": 1.18, "asymmetry": 0.0, "isotope": "51V", "quadrupole_coupling_size_MHz": 1.49, "highest_NQR_line_MHz": 0.319}, "In": {"Vzz_1e21_V_per_m2": 0.44, "asymmetry": 0.0, "Vzz_axis": "along c (towards a neighbouring Ti)", "isotope": "115In", "quadrupole_coupling_size_MHz": 8.26, "highest_NQR_line_MHz": 1.38}}}, "ground_state": {"method": "r²SCAN", "program": "dft", "energy_above_hull_meV_per_atom": 0, "magnetic_order": "ferrimagnetic"}, "notes_on_the_results": {"notes": ["By Löwdin's projections, In's p orbital along the axis of Vzz holds 1.05 electrons, and the two across it 1.05 each on average. These counts move charge from anions to cations, so they compare only between sites with like neighbours, and to about 0.03 electron. In our tests an imbalance of under 0.2 electron followed the gradient poorly.", "At Ti1, Ti2, Ti3 and V, a coarser mesh of k-points may change the gradient by up to a quarter, or by 0.04 × 10²¹ V/m² where it is small."]}, "run_times": {"this_property": ["r²SCAN single point with electric field gradients, 2 runs (8 atoms, spin-polarised): 36 s (1,372 k-points) and 71 s (2,916 k-points) on 16 vCPUs (Intel Xeon).", "r²SCAN single point (8 atoms, 784 k-points, spin-polarised): 30 s on 16 vCPUs (Intel Xeon).", "Together these used 37 vCPU-minutes."]}}